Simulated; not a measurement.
{"formula": "BN", "space_group": "F-43m", "property": "point defect", "of": {"defect": "Be on B's site"}, "method": {"name": "r²SCAN supercell at one k-point, searched from several starting structures in PBEsol, corrected for its size, and set against HSE06's band edges, with the energies of the states that are stable or nearly so from a larger supercell of 280 atoms", "program": "VASP 6.6.1, with our DFT code for the band edges and the permittivity, and pydefect 0.10.1 for the correction", "known_error": "Twenty-four acceptors' levels were 0.26 eV from measured ones on average, and mostly too deep, and localised holes were up to 0.8 eV too deep; formation energies were 0.5 eV off for Schottky and Frenkel pairs, nearly all in halides, and a like calculation of neutral oxygen vacancies was 0.8 eV off; those tests had no larger supercell, with which 21 acceptors' error fell from 0.22 to 0.16 eV."}, "notes": ["Charges from +1 to −1 were calculated, in a supercell of 128 atoms whose images lie 10.2 Å apart. There, at one mean-value k-point, away from Γ, VASP relaxed seven defect structures with PBEsol, and then, with r²SCAN, the best at each charge that the defect held. A relaxation stops, often at its first step in the second functional, once it is predicted to gain under 4 meV more in the first or 8 meV in the second, and that gain is counted. One that runs out of steps may have up to 50 meV left. The size correction (after Kumagai and Oba) uses a static permittivity of 6.9.", "The remaining notes are on the crystal's structure and ground state.", "The measured crystal that matches it was made under high pressure, and may be only metastable at normal pressure.", "A real form can lie above another if it is made at high pressure or temperature. DFT can also misrank two forms, as r²SCAN puts rutile above anatase, and hcp Co above bcc.", "The gap in r²SCAN is typically 20 to 30% too narrow, by our tests."], "caution": "Some of these results are doubtful; see the notes after them.", "values": {"host_band_gap_eV": 5.8, "stable_charges": [0, -1], "further_charges_may_be_stable": true, "transition_levels": [{"charges": "0/-1", "above_valence_band_eV": 0.62, "below_conduction_band_eV": 5.18}], "formation_energy_with_fermi_level_at_valence_band_top_eV": {"0": 2.53, "-1": 3.15}, "formation_energy_with_fermi_level_in_mid_gap_eV": 0.26, "growth_for_these_energies": {"favours_the_defect": "most", "chemical_potentials_from_elements_at_0_K_eV": {"Be": -1.34, "B": -1.61}, "in_equilibrium_with": ["N₂ gas at 1000 K and 1 bar", "solid Be₃N₂ from the Materials Project"]}, "unpaired_electrons": {"0": 1, "-1": 0}}, "measured": ["Measured on BN (zinc blende, F-43m): defect level above the valence band 0.3 eV (for Be, acceptor, activation energy, electrical measurements).", "Measured on BN (cubic, F-43m): defect level above the valence band 0.23 eV (single crystal, for Be, 298 to 873 K, acceptor, activation energy from resistance slope, resistance vs temperature).", "Measured on BN (cubic, F-43m): defect level above the valence band 0.23 eV (for Be, acceptor, activation energy)."], "structure": {"cell": {"a": 3.61}, "sites": [["B", "4a", 0, 0, 0], ["N", "4c", 0.25, 0.25, 0.25]], "relaxed_in": "r²SCAN", "starting_structure": "a measured one from the Crystallography Open Database"}, "ground_state": {"method": "r²SCAN", "program": "our DFT code", "energy_above_hull_meV_per_atom": 59, "magnetic_order": "none"}, "notes_on_the_results": {"notes": ["Aligned by the mean electrostatic potential, HSE06's valence-band top lies 0.70 eV below r²SCAN's, and its conduction-band bottom 0.12 eV above r²SCAN's, whose gap is 4.98 eV with the supercell's settings. Unless it is said below, a deep level stays put while those edges move, so its depth changes by that edge's shift.", "With r²SCAN, VASP also relaxed the states that are stable or nearly so in a larger supercell, of 280 atoms whose images lie 13.0 Å apart, and corrected them likewise. That changed their energies by +0.12 eV at 0 with the hole trapped and −0.04 eV at −1. The results include those changes, while the structures, the relaxation that follows a capture and any other state's energy are the first cell's. Counting from the valence-band top, the first cell alone gave (0/−1) at 0.78 eV. A still larger cell might move (0/−1) by up to as much again, either way.", "At the level (0/−1) the hole is localised on a single N (one with 3 B and 1 Be neighbours), though it is at the point of spreading. Its energy is taken from the orbital that it empties, in the distorted cell with that orbital filled, since r²SCAN would spread it out, and moves with the valence-band top from r²SCAN to HSE06. It isn't known whether the defect can turn positive, since no starting structure put a second hole into the first one's distortion.", "At a charge of −1, it has 4 N at 1.65 Å, where B had 4 N at 1.56 Å. At a charge of 0 the defect has the localised hole. 35% of its orbital is on one N, with 13% in all on two more N nearby. The first N's 3 bonds to B, of 1.52 Å, lengthen by 0.02 Å, and its bond to Be, of 1.65 Å, lengthens by 0.22 Å.", "The following capture's numbers are only for information, and aren't settled, since the carrier is loosely trapped, and in GaN such a one's emission came out 0.8 eV too low. At a charge of 0 the defect can capture an electron from the conduction-band bottom, which frees 5.17 eV. The atoms then move, by 0.7 amu^½ Å in mass-weighted distance, and give 0.82 eV to phonons, so the emission peaks at 4.35 eV. Of that relaxation, 0.17 eV is the correction for the cell's size, mostly for the ions' polarisation beyond it. The motion and its forces are only those within the cell. By the forces that set off that motion, the phonons' mean energy is 118 meV, and so the Huang–Rhys factor is 7.0. That makes the band 0.73 eV wide at half its height in the cold, and 0.74 eV at 300 K. The two states' parabolas cross 5.7 eV up, which is the classical barrier to capture without light. Any error in HSE06's gap passes into these energies.", "N₂ is taken as no richer than at 1000 K and 1 bar, and all else is at 0 K. With the Fermi level less than 2.64 eV below the conduction-band bottom its energy is below zero, so it would form until it had pushed the Fermi level back.", "In GaN, two holes that spread as far over their neighbours as this one still came out about 0.2 eV too deep in the larger supercell. Only the nearest neighbours are listed, so longer bonds may be left out. HSE06 often makes so wide a gap too narrow, by a few tenths of an eV or, in the widest, by over 2 eV, so levels may lie further from one edge or both than is given, and one just inside the true gap may be missed. The edges' error also passes into the formation energies of charged states, and of those with a shallow or localised carrier.", "The remaining notes are on the crystal's structure and ground state.", "The crystal lies 59 meV per atom above another structure of this formula, a measured one (COD 9008997) in space group P6_3/mmc, whose strongest bonds, judged by their lengths, form layers."]}, "run_times": {"this_property": ["Our DFT code, r²SCAN single point (2 atoms, 9×9×9 k-mesh): 5 s on 4 vCPUs (AMD EPYC).", "Our DFT code, HSE06 single point with band energies (2 atoms, 432 k-points, bands at 1 k-point): 8 s on 16 vCPUs (AMD EPYC).", "Our DFT code, r²SCAN single point with band energies (2 atoms, 11×11×11 k-mesh, bands at 4 k-points): 2 s on 4 vCPUs (Intel Xeon 6975P-C).", "Our DFT code, r²SCAN DFPT Γ-point phonons, permittivity and Born charges with their ground state (2 atoms, 9×9×9 k-mesh, 9×9×9 k-mesh for the density and further k-points of its own for the field's response): 5 s on 4 vCPUs (Intel Xeon 6975P-C).", "pydefect, finite-size charge corrections, 12 runs: 2 to 9 s each on 4 vCPUs, summing to 34 s.", "Its runs, timed or not, include those on the perfect crystal, and any on an element, but not those behind its hull of competing phases."]}}